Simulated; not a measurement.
{"formula": "K3Pb2USe6", "space_group": "C2/m", "property": "band gap", "method": {"name": "HSE06, without phonons or spin–orbit coupling", "program": "dft", "known_error": "We have no test on such magnets, and in our tests on four magnetic dioxides of actinides HSE06 missed the measured gap by 0.3 eV on average."}, "notes": ["Whether the gap is direct is judged in the zone of the magnetic cell, which is twice as large as the crystal's primitive cell and folds its bands.", "Spin–orbit coupling, which is left out, splits a partly filled f shell, and may change this gap markedly.", "The remaining notes are on the crystal's structure and ground state.", "A partly filled 5f shell has several states in r²SCAN, and a calculation can end in one that is up to 0.1 eV per atom above the lowest, with another gap and another ranking of the magnetic orders.", "The ground state's moments on uranium are the spins alone, without the orbital moments that spin–orbit coupling brings. The real moments on uranium, and their order, may be quite different, or they may vanish.", "r²SCAN puts the filled 5f levels of uranium too high and the empty ones too low, so the real gap may be much wider than r²SCAN's.", "r²SCAN+rVV10 can choose the wrong magnetic order, or give one to a crystal that really has none."], "caution": "The crystal's structure or ground state is in some doubt; see the notes after the results.", "values": {"band_gap_eV": 1.87, "gap_type": "indirect", "least_direct_gap_eV": 1.91, "band_gap_with_spin_orbit_eV": null}, "structure": {"cell": {"a": 7.536, "b": 13.025, "c": 7.842, "beta": 108.66}, "sites": [["K", "2a", 0, 0, 0], ["K", "4g", 0, 0.3238, 0], ["Pb", "4h", 0, 0.165, 0.5], ["U", "2d", 0, 0.5, 0.5], ["Se", "4i", 0.2688, 0, 0.7139], ["Se", "8j", 0.2226, 0.3475, 0.7114]], "relaxed_in": "r²SCAN+rVV10", "starting_structure": "a calculated one from the Alexandria database"}, "ground_state": {"method": "r²SCAN+rVV10", "program": "dft", "energy_above_hull_meV_per_atom": 0, "band_gap_eV": 1.3, "band_gap_with_spin_orbit_eV": 1.14, "magnetic_order": "antiferromagnetic"}, "notes_on_the_results": {"notes": ["HSE06 with spin–orbit coupling isn't set up here for magnets. The change that the coupling makes in r²SCAN+rVV10 would leave a gap of 1.71 eV, but what it does to this partly filled shell there needn't hold in HSE06.", "The remaining notes are on the crystal's structure and ground state.", "The spins lie 7.5 Å or more apart and hardly couple, so they would be paramagnetic at all but the lowest temperatures.", "The ground state's band edges weren't searched for again with spin–orbit coupling, so its gap with that may be too wide."]}, "run_times": {"this_property": ["HSE06 single point with band energies, 2 runs (24 atoms, 12 k-points, bands at 5 k-points, spin-polarised): 12 to 36 min each on 32 vCPUs (Intel Xeon).", "PBEsol+U single point, 2 runs (24 atoms, 4 k-points, spin-polarised): 48 to 96 s each on 4 vCPUs (Intel Xeon).", "PBEsol+U single point (24 atoms, 4 k-points, spin-polarised): 2.0 min on 16 vCPUs (AMD EPYC).", "PBEsol+U search for the lowest filling of the orbitals (24 atoms, 4 k-points, spin-polarised, light settings): 13 min on 4 vCPUs (Intel Xeon).", "Together these used 27 vCPU-hours."]}}